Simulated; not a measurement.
{"step": "N(CH3)2* → CH3NCH2* + H*", "face": "θ-CuAl₂(101)", "about": "Part of a network of reactions for the thermal atomic layer deposition of CuAl2 on itself. The slab was cut from the crystal at rev-vdW-DF2's lattice (a = 6.044, c = 4.870 Å), and is 6.3 Å thick, with its lowest 42% of atoms held and Al and Cu outermost. In rev-vdW-DF2 its surface energy is 20% above that of the lowest face that was tried, (001), at chemical potentials midway between those of the film's equilibria with its two neighbouring solids. In rev-vdW-DF2's tests of this slab with Cl, CO and an adatom, a finer k-mesh than the energies' moved an energy of adsorption by up to 0.03 eV (2.5%), a wider cell (where the site was the same) by 0.01 eV (1.1%), and more held layers by 0.11 eV (10.4%), where the percentages are of those energies' mean size. By rev-vdW-DF2's static energies this ending would take up more Al even at the film's Al-poor limit, so a lone fragment here binds to a face that would probably be partly covered. The film is taken to be this form of the crystal, though it may grow in another, or be amorphous.", "method": "Plane-wave PAW DFT in our DFT code. rev-vdW-DF2 made the structures and vibrations, from starts that learned potentials proposed, and r²SCAN+rVV10, optB88-vdW and RPBE are single points on those structures. optB88-vdW is close kin to rev-vdW-DF2, so their agreement shows little, and RPBE has no dispersion, so it binds large fragments too weakly. A star marks what is adsorbed. Each fragment is alone in its cell on a clean face, where a film that grows is crowded and rough. Energies are electronic, with no zero-point energy unless they say so. The slab is Al48Cu24, with its lowest 30 atoms held, in a cell of 1.41 nm² by 22.5 Å, with a dipole correction. Its k-mesh is 2×2 shifted for structures and 3×3 shifted for energies, which are extrapolated from a Gaussian smearing of 0.2 eV. Each energy had a search for lower electronic states. rev-vdW-DF2's also tested for a magnet, and the other methods have spin only where it found one. Wavenumbers are with the slab held still, so by the reduced mass the stretch of a bond to one of its atoms is too low, by up to about half where that atom is much the lighter. Reactants and products are each at their lowest found, and apart, from runs that aren't among those timed here. Atoms count as bonded within 1.22 times the sum of their covalent radii plus 0.1 Å, and hollows of different stacking aren't told apart.", "search": "The learned potential PET-MAD began 18 scans and 40 guesses with the bonds half made, and refined the lowest, which it also tried at 24 other places. Another learned potential climbed from 32 copies of the lowest tops. DFT tried 3 of the lowest paths, and a lower one may exist. Moves between sites and conformers are taken to be faster than the step. One calculator jumped between all these structures, which is the likely cause of any warning on its trajectory's energy.", "known_errors": ["Against 15 barriers of small molecules on Ru, Rh, Ir and NiAl, derived from measurements (three are those of functionals that match molecular beams, one of them RPBE), the mean absolute error was 0.41 eV (46% of the mean size) in rev-vdW-DF2, 0.50 (55%) in r²SCAN+rVV10, 0.35 (39%) in optB88-vdW and 0.16 (18%) in RPBE. On average rev-vdW-DF2 put the 7 from the gas 0.56 eV (77%) too low, the 5 splittings on the surface 0.29 eV (31%) too low and the 3 recombinations 0.28 eV (22%) too high. In rev-vdW-DF2, 29 differences between them of over 0.2 eV (0.87 on average) were 58% off, and 86% had the right sign. So rev-vdW-DF2 missed our pass mark (0.2 eV and 25%, with differences under 50% off and 85% right in sign). RPBE met it. Trends between faces are barely tested. No measured case had a halogen, a precursor or a large ligand, or was on Mo or a silicide.", "A random 162 steps were searched again on PET-MAD alone, about three times as hard and from another seed. In rev-vdW-DF2 its top was over 0.1 eV lower (about 14% of a typical barrier) in 24, and that much higher in 11. Only 10 of the lower ones were converged saddles that lead to the products, and those were at most 0.5 eV lower.", "As a test of the program alone, VASP made r²SCAN+rVV10 single points on the same structures for 1099 steps of smaller fragments without spin. Its barriers differed from our DFT code's by a mean 0.004 eV (0.6% of their mean size), and by at most 0.03."], "outcome": "The top is a saddle that was converged on DFT's forces, with a negative curvature along its mode. DFT relaxations from its two sides gave the structures before and after it. Those could stop at 0.05 eV/Å, so either may be a shelf and no true minimum.", "top_above_the_reactants_eV": {"rev-vdW-DF2": 1.55, "r²SCAN+rVV10": 1.64, "optB88-vdW": 1.54, "RPBE": 1.59, "range": "0.10 eV, 6% of their mean size (0.10 eV without RPBE)"}, "reaction_energy_eV": {"rev-vdW-DF2": 0.49, "r²SCAN+rVV10": 0.46, "optB88-vdW": 0.47, "RPBE": 0.62, "range": "0.16 eV, 31% of their mean size (0.03 eV without RPBE)", "signs": "agree"}, "rates": {"about": "By transition-state theory, at kT/h over the highest in free energy of the top and the two sides, with no tunnelling, diffusion or count of equivalent paths. Where two fragments meet, a constant is per site, and is to be multiplied by both coverages. The adsorbate's atoms vibrate harmonically on a rigid slab, with imaginary modes and those under 50 cm⁻¹ raised to that, which understates the entropy of what is loosely bound.", "°C": [200, 300, 400], "forward": {"rev-vdW-DF2_zero_point_change_to_the_top_eV": -0.19, "rev-vdW-DF2_prefactor_over_the_top_at_300_°C_per_s": "1.3e+13", "log10_rate_constant_per_s": {"rev-vdW-DF2": [-1.5, 1.1, 3.0], "r²SCAN+rVV10": [-2.5, 0.3, 2.3], "optB88-vdW": [-1.4, 1.2, 3.0], "RPBE": [-1.9, 0.8, 2.7], "range": [1.1, 0.9, 0.7], "range_without_RPBE": [1.1, 0.9, 0.7]}}, "backward": {"rev-vdW-DF2_zero_point_change_to_the_top_eV": -0.03, "rev-vdW-DF2_prefactor_over_the_top_at_300_°C_per_s": "5.0e+13", "log10_rate_constant_per_s": {"rev-vdW-DF2": [2.7, 4.7, 6.1], "r²SCAN+rVV10": [1.4, 3.6, 5.2], "optB88-vdW": [2.5, 4.5, 5.9], "RPBE": [3.6, 5.5, 6.7], "range": [2.2, 1.9, 1.5], "range_without_RPBE": [1.3, 1.1, 0.9]}}}, "in_rev-vdW-DF2": {"apart": {"N(CH3)2*": "N to 1 Al and 1 Cu", "CH3NCH2*": "C to 1 Al; N to 1 Al and 1 Cu", "H*": "H to 1 Al and 1 Cu"}, "along_the_path": {"before": {"eV_against_the_top_on_the_structures_mesh": -1.54, "parting_C6–H9_Å": 1.1, "bonded": "N to 1 Al and 1 Cu"}, "top": {"eV_against_the_top_on_the_structures_mesh": 0.0, "parting_C6–H9_Å": 1.85, "bonded": "N to 1 Al; H to 1 Al and 1 Cu"}, "after": {"eV_against_the_top_on_the_structures_mesh": -0.22, "parting_C6–H9_Å": 3.08, "bonded": "N to 1 Al; H to 1 Al and 1 Cu"}}, "at_the_top": {"bonds_to_the_slab_Å": {"N5–Al(s)": [1.94], "H9–Cu(s)": [1.81], "H9–Al(s)": [1.84]}, "own_bonds_Å": {"C1–H2": 1.11, "C1–H3": 1.1, "C1–H4": 1.1, "C1–N5": 1.46, "N5–C6": 1.32, "C6–H7": 1.1, "C6–H8": 1.1}, "bader_charge_e": -0.84, "bader_charges_e": {"C1": 0.31, "H2": 0.02, "H3": 0.03, "H4": 0.02, "N5": -1.38, "C6": 0.54, "H7": 0.06, "H8": 0.06, "H9": -0.5}, "work_function_eV": {"clean": 4.6, "with_it": 4.04}, "d_band_centre_of_the_bonded_atoms_when_clean_eV": -3.3, "largest_move_of_a_slab_atom_Å": 0.29, "wavenumbers_cm-1": "444i 80 98 133 173 198 278 390 514 675 825 930 962 1069 1091 1094 1216 1359 1396 1424 1437 1509 2881 2966 2974 3020 3073", "structure_Å": "C1 0.00 0.00 2.46; H2 0.06 -0.99 1.96; H3 -1.05 0.31 2.47; H4 0.36 -0.10 3.49; N5 0.79 0.99 1.72; C6 2.07 1.10 2.01; H7 2.64 1.92 1.56; H8 2.49 0.63 2.91; H9 2.89 -0.01 0.79; Al(s) 0.28 1.45 -0.09; Al(s) 3.77 0.67 -0.68; Cu(s) 1.91 -1.04 -0.33"}}, "run_times": ["a search for a fragment's poses with the learned potential PET-MAD (81 atoms): 621 s on 16 vCPUs (Intel Xeon).", "a search for a step's saddles with the learned potential PET-MAD (81 atoms): 1,097 s on 16 vCPUs (Intel Xeon).", "rev-vdW-DF2 search for a saddle and its ends in our DFT code, with the learned potential PET-MAD choosing the steps (81 atoms): 2,156 s on 16 vCPUs (Intel Xeon).", "rev-vdW-DF2 relaxation of a slab in our DFT code (72 atoms): 53 s on 16 vCPUs (Intel Xeon).", "rev-vdW-DF2 single point on a slab in our DFT code, with a search for lower electronic states, 3 runs (72 to 81 atoms): 18 to 276 s each on 16 vCPUs (AMD EPYC, Intel Xeon).", "r²SCAN+rVV10 single point on a slab in our DFT code, with a search for lower electronic states, 2 runs (72 to 81 atoms): 152 to 395 s each on 16 vCPUs (Intel Xeon).", "optB88-vdW single point on a slab in our DFT code, with a search for lower electronic states, 2 runs (72 to 81 atoms): 28 to 57 s each on 16 vCPUs (AMD EPYC, Intel Xeon).", "RPBE single point on a slab in our DFT code, with a search for lower electronic states, 2 runs (72 to 81 atoms): 21 to 51 s each on 16 vCPUs (AMD EPYC).", "searches for saddles and their ends with a learned potential, and not DFT (81 atoms): 10 s on one shared H100.", "rev-vdW-DF2 force constants of an adsorbate by finite differences in our DFT code, 2 runs (81 atoms): 428 to 966 s each on 16 vCPUs (AMD EPYC, Intel Xeon)."]}